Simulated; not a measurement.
{"formula": "Ca6Pt5Au", "space_group": "Immm", "property": "electric field gradients and quadrupole couplings", "method": {"name": "r²SCAN", "program": "dft", "known_error": "These runs use's own PAW data, which differ from the ground state's."}, "notes": ["The gradients are for atoms at rest. Vzz is the tensor's principal value of largest size. A coupling is the size of eQVzz/h, for the isotope's tabulated quadrupole moment Q (Stone, IAEA, INDC(NDS)-0833, 2021). A site's number counts its element's sites in the structure's order.", "Spin–orbit coupling is left out, which can move the gradients at and beside Pt and Au. In our tests it moved some heavy elements' by next to nothing, and Bi's in Bi₂Se₃ by over half."], "caution": "Some of these results are doubtful; see the notes after them.", "structure": {"cell": {"a": 4.932, "b": 6.984, "c": 14.799}, "sites": [["Ca", "4g", 0, 0.2428, 0], ["Ca", "8l", 0, 0.2536, 0.33], ["Pt", "2b", 0, 0.5, 0.5], ["Pt", "4i", 0, 0, 0.1663], ["Pt", "4j", 0.5, 0, 0.3366], ["Au", "2c", 0.5, 0.5, 0]], "relaxed_in": "r²SCAN", "starting_structure": "a calculated one from the Alexandria database"}, "values": {"sites": {"Ca1": {"Vzz_1e21_V_per_m2": -0.65, "asymmetry": 0.99, "isotope": "43Ca", "quadrupole_coupling_size_MHz": 0.641, "highest_NQR_line_MHz": 0.123}, "Ca2": {"Vzz_1e21_V_per_m2": 0.58, "asymmetry": 0.14, "isotope": "43Ca", "quadrupole_coupling_size_MHz": 0.567, "highest_NQR_line_MHz": 0.121}, "Pt1": {"Vzz_1e21_V_per_m2": 4.39, "asymmetry": 0.66}, "Pt2": {"Vzz_1e21_V_per_m2": -1.68, "asymmetry": 0.27}, "Pt3": {"Vzz_1e21_V_per_m2": -2.71, "asymmetry": 0.47}, "Au": {"Vzz_1e21_V_per_m2": 2.58, "asymmetry": 0.11, "Vzz_axis": "along b", "isotope": "197Au", "quadrupole_coupling_size_MHz": 34.1, "highest_NQR_line_MHz": 17.1}}}, "ground_state": {"method": "r²SCAN", "program": "dft", "energy_above_hull_meV_per_atom": 31, "magnetic_order": "none"}, "notes_on_the_results": {"notes": ["By Löwdin's projections in the DFT code, Au's d orbitals hold 9.71 electrons, and dxy + dx²−y² − (dxz + dyz)/2 − dz² is 0.00, with z along the axis of Vzz. These counts move charge from anions to cations, so they compare only between sites with like neighbours, and to about 0.03 electron. A positive imbalance makes Vzz more positive, but uneven p orbitals, which aren't counted, often outweigh it.", "The gradient at Pt1, Pt2 and Pt3 is what is left of large parts that cancel.", "The gradient at Au is less sure than the known error says. Those of linear gold(I) were 11 to 38% too small, and those of square-planar gold(III) up to 1.9 mm/s off, most of all where the measured one is near zero.", "At Ca1, Ca2, Pt1, Pt2 and Pt3, a coarser mesh of k-points may change the gradient by up to a quarter, or by 0.04 × 10²¹ V/m² where it is small.", "We haven't compared a gradient at Pt1, Pt2 and Pt3 with measurement, so the known error doesn't cover it.", "Where the asymmetry is near 1, Vzz's sign and axis say little."]}, "run_times": {"this_property": ["r²SCAN single point with electric field gradients (12 atoms, 960 k-points): 2.1 min on 4 vCPUs (Intel Xeon).", "r²SCAN single point with electric field gradients on a coarser k-mesh as a check (12 atoms, 360 k-points): 63 s on 4 vCPUs (Intel Xeon).", "r²SCAN single point (12 atoms, 360 k-points): 17 s on 16 vCPUs (AMD EPYC).", "Together these used 17 vCPU-minutes."]}}